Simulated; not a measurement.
{"formula": "Li2LaPrO2Se2", "space_group": "P4mm", "property": "refractive index and optical absorption", "method": {"name": "r²SCAN by independent particles, moved to HSE06's gap, without excitons, local fields, phonons or spin–orbit coupling", "program": "our DFT code", "known_error": "We have no test with 4f electrons held in the core, and in our tests on 54 other crystals with direct gaps over 1.2 eV, it missed the refractive index measured below the gap by 3% on average."}, "notes": ["The 4f electrons of Pr are held in the core, so every transition from or to them is missing, and the real crystal can absorb light below these onsets. r²SCAN misplaces the f levels of La, so the transitions from or to them are unreliable.", "The onsets share the error of HSE06's gap. In our tests on six semiconductors with 4f electrons in the core, HSE06's gap was narrower than the measured one, mostly an edge of absorption, by 0.35 eV on average and by up to 0.6.", "The remaining notes are on the crystal's structure and ground state.", "Pr is calculated as trivalent, with its 4f electrons held in the core, so their moment and levels are left out. Its PAW file is pslibrary's, regenerated with an added f projector that was set by agreement with VASP.", "Pr's filled 4f level can really lie above the anions' bands, and narrow the gap greatly.", "The gap in r²SCAN is usually too narrow, unless a real 4f level lies inside it."], "values": {"refractive_index_at_long_wavelengths": 2.24, "electronic_permittivity": 5.03, "refractive_index_at_589_nm": 2.33, "refractive_index_at_589_nm_by_polarisation": {"across c": 2.36, "along c": 2.28}, "birefringence_at_long_wavelengths": 0.074, "birefringence_at_589_nm": 0.083, "abbe_number": 19, "onset_of_direct_absorption_at_1_per_μm_eV": 4.21, "onset_above_band_gap_eV": 0.61, "onset_of_direct_absorption_at_10_per_μm_eV": 4.57, "direct_absorption_at_589_nm_per_μm": 0, "efficiency_of_an_ideal_solar_cell_0.5_μm_thick_by_direct_absorption_percent": 0.1}, "structure": {"cell": {"a": 4.075, "c": 9.077}, "sites": [["Li", "2c", 0.5, 0, 0], ["La", "1a", 0, 0, 0.368], ["Pr", "1b", 0.5, 0.5, 0.6344], ["O", "2c", 0.5, 0, 0.5014], ["Se", "1a", 0, 0, 0.8286], ["Se", "1b", 0.5, 0.5, 0.1687]], "relaxed_in": "r²SCAN", "starting_structure": "a calculated one from the Open Quantum Materials Database"}, "ground_state": {"method": "r²SCAN", "program": "our DFT code", "energy_above_hull_meV_per_atom": 0, "magnetic_order_without_4f_moments": "none"}, "notes_on_the_results": {"notes": ["Every transition is moved up by 0.37 eV, which makes the least direct gap 3.61 eV, as in HSE06. That is also its band gap.", "The transition across r²SCAN's least direct gap, at Γ, is weak: its Kane energy 2|p|²/m is 0.13 eV, as a mean over polarisations (0.19 across c and 0.00 along c). That is summed over the 2 transitions within about 0.03 eV of the lowest. The first transition at that point whose mean Kane energy is 1 eV or more lies 0.95 eV higher.", "Direct absorption that is under 1 per μm, but can still matter in a thick piece, begins at the least direct gap of 3.61 eV.", "Some polarisation reaches 1 per μm at 4.20 eV, and at 4.35 eV all of them do, a spread of 0.15 eV. By axis, it is first reached at 4.20 eV across c and 4.35 eV along c.", "Up to 11 eV, the mean ε₂, smoothed by 0.1 eV, has peaks of 8.9 at 5.3 eV and 7.9 at 7.4 eV."]}, "run_times": {"this_property": ["Our DFT code, HSE06 single point with band energies (8 atoms, 36 k-points, bands at 4 k-points): 36 s on 16 vCPUs (Intel Xeon).", "Our DFT code, r²SCAN single point with independent-particle optics (8 atoms, 100 k-points, 50-point k-mesh for the optics, 84 bands, k·p interpolation between the k-points): 49 s on 4 vCPUs (Intel Xeon).", "Our DFT code, r²SCAN single point with independent-particle optics (8 atoms, 100 k-points, 1 k-point for the optics, 32 empty bands): 26 s on 4 vCPUs (Intel Xeon).", "Together these used 15 vCPU-minutes."]}}